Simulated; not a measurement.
{"formula": "HgTe", "space_group": "F-43m", "property": "relaxed structure and ground state", "method": {"name": "OFR2", "program": "VASP 6.6.1", "in_general": "The crystal is relaxed with density functional theory in VASP, a plane-wave PAW code, using OFR2, a meta-GGA functional that takes the density's Laplacian in place of the orbitals' kinetic energy, with spin. DFT starts from a learned potential's guess (PET-MAD or PET-OMat) where that lies near the starting structure, and from the starting structure too where the guess goes far. A few collinear magnetic orders are tried wherever a moment survives, and the relaxation keeps the starting symmetry unless such an order lowers it. All this is at 0 K, for perfectly ordered crystals, without zero-point energy, spin–orbit coupling, a Hubbard U or long-range dispersion forces. VASP gives the energies, forces and stresses, and our own optimiser moves the atoms and the cell, with the stress corrected for the finite cutoff. In our tests 14 of 17 magnets with up to four atoms gave a result, for 4 to 38 core-hours each, and most larger ones hadn't after three hours on 16 CPUs. Its stress missed its energy's slope by enough to move the volumes of elemental H, Mn and Fe by 4 to 5%, and its forces on Zr were noisy by up to 0.08 eV/Å. Two elements that it doesn't take here converged in it to energies that seem too low by over 0.1 eV per atom, and a compound could do the same.", "caveats": ["In our tests this functional took one or more elements, which it isn't run on, to energies that seem too low by over 0.1 eV per atom. A compound could do the same."]}, "values": {"volume_Å3_per_atom": 34.58, "density_g_per_cm3": 7.88, "formation_energy_eV_per_atom": -0.164, "band_gap_eV": 0.0, "magnetic_order": "none"}, "structure": {"cell": {"a": 6.516}, "sites": [["Hg", "4a", 0, 0, 0], ["Te", "4c", 0.25, 0.25, 0.25]], "relaxed_in": "OFR2", "starting_structure": "a measured one from the Crystallography Open Database", "before_relaxation": {"space_group": "F-43m", "cell": {"a": 6.46}, "sites": [["Hg", "4a", 0, 0, 0], ["Te", "4c", 0.25, 0.25, 0.25]]}}, "measured": ["Measured at an unlisted temperature: a = 6.460 Å (Delves and Lewis, Journal of Physics and Chemistry of Solids 24, 549, 1963; COD 1537778). The relaxed volume is 2.6% larger."], "notes_on_the_results": {"notes": ["Relaxed HgTe: space group F-43m, 2 atoms in the primitive cell, 34.58 Å³ per atom, 7.88 g/cm³", "Neighbours: Hg has 4 Te at 2.82 Å [HgTe₄ tetrahedron]. Te has 4 Hg at 2.82 Å.", "Formation energy: −0.164 eV per atom, from solid Hg (space group R-3m) and trigonal Te (space group P3_121).", "Magnetism: no moments. No lower state came from starting with parallel spins.", "Band gap (OFR2): none, or under 0.05 eV, as the valence and conduction bands touch or nearly do. The density of states at the Fermi level, averaged over about 0.1 eV, is under 0.02 per eV per atom."]}, "run_times": {"this_calculation": ["VASP, OFR2 single point, 3 runs (2 atoms, light settings): from 19 s (8×8×8 k-mesh) to 31 s (8×8×8 k-mesh, spin-polarised) on 4 vCPUs, summing to 80 s.", "The learned potential PET-OMat, finite-difference Hessian to precondition DFT's relaxation, 2 runs (2 atoms): 8 to 9 s each on 4 vCPUs (AMD EPYC).", "VASP, OFR2 relaxation, 2 runs (2 atoms, 3 steps): 3.8 min (12×12×12 k-mesh) and 5.1 min (9×9×9 k-mesh) on 4 vCPUs (AMD EPYC).", "VASP, OFR2 single point with band energies (2 atoms, 9×9×9 k-mesh, bands at 256 k-points): 1.9 min on 4 vCPUs (AMD EPYC).", "Together these used 50 vCPU-minutes."]}}